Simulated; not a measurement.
{"material": "P6₃/mmc Hf₃Al₃C₅(0001) on F-43m NiMnSb(100)", "family": "joints between two conductors", "design": {"substrate": "NiMnSb", "film": "Hf3Al3C5", "fit": 1}, "method": "One abrupt interface between two stoichiometric slabs in vacuum, at 0 K, with the film strained to the substrate. Indices are on the axes of each space group's standard setting. Each crystal was relaxed beforehand in r²SCAN+rVV10 in VASP. The learned potential PET-MAD ranked its faces and endings, and with D3 chose the arrangement, and but for magnetic metals and some other magnets set the film's thinning and inner displacements and each slab's far face, which DFT holds as they are. r²SCAN+rVV10 in our DFT code (PAW, 480 eV, dipole correction) relaxed up to 6 Å on each side of the interface, and the same atoms of each slab alone, for up to three pairs of endings. The values are those of the pair with the highest work of separation less the cost of its two cuts, which is the potential's less what the bare slabs gain in DFT.", "check_against_measurements": {"summary": "The works were compared with published values for 30 pairs. The 6 pairs of solid elements, whose values rest on estimated surface energies, were 0.27 J/m² off (root mean square), but the 24 of a metal on a carbide, nitride or boride, mostly measured as liquid drops and then raised by 28% (the median by which the solid metals' calculated surface energies exceed their liquids' measured surface tensions), were 1.3 J/m² too high on average, and their differences hardly beat predicting none (1.15 against 1.26 J/m²). The work functions of 41 faces, nearly all of elements, were 0.31 eV off, and 0.11 eV too low on average. Works between other compounds, and the distance, are unchecked. About a fifth of the library was added after this comparison: most of its magnets, ordered alloys and semimetals, every crystal of over 24 atoms, and those with Pr, Nd or a noble gas.", "properties": {"work of separation": {"bar": "missed, with an error in a change of 1.18 J/m², against a bar of 0.45 and 1.44 for predicting no change", "least_change_taken_as_resolved": "1.45 J/m²"}, "contact potential": {"bar": "missed, with an error in a change of 0.41 eV, against a bar of 0.30 and 0.82 for predicting no change", "least_change_taken_as_resolved": "0.45 eV"}}}, "warnings": ["r²SCAN often makes a magnetic metal's moments too large, as it may NiMnSb's.", "Nothing tests how far the two crystals would react in time, or whether this interface could be grown. Other faces, endings or oxygen contents can give very different values."], "caution": "Some of these results are doubtful; see the notes after them.", "substrate": {"formula": "NiMnSb", "space_group": "F-43m", "lattice_lengths_A": [5.867, 5.867, 5.867], "face": "(100)", "cells_in_the_ending": 1, "outer_planes_before_relaxing": "Ni, MnSb at 1.5 Å, Ni at 2.9 Å", "on_the_relaxed_bare_face": "each element's outermost atom lies at a depth of 0.0 Å for Ni, 1.3 Å for Sb and 1.4 Å for Mn", "bare_work_function_eV": 3.9}, "film": {"formula": "Hf3Al3C5", "space_group": "P6_3/mmc", "lattice_lengths_A": [3.312, 3.312, 27.327], "face": "(0001)", "cells_in_the_ending": 1, "outer_planes_before_relaxing": "Al, C at 0.7 Å, Hf at 2.2 Å", "on_the_relaxed_bare_face": "each element's outermost atom lies at a depth of 0.0 Å for Al, 0.6 Å for C and 2.2 Å for Hf", "note": "The lattice lengths are the unstrained crystal's, and the bare levels the strained film's.", "bare_work_function_eV": 3.21}, "fit": "9 cells of Hf₃Al₃C₅(0001) on 5 of NiMnSb(100), with [1-100] along [010], in 86.0 Å² and 159 atoms; the film is strained by +2.3% and −1.6% in the plane and −0.1% along its normal", "values": {"work_of_separation_J_per_m2": 3.49, "shortest_distance_across_A": 2.1, "contact_potential_eV": -0.69}, "standard_errors": {}, "definitions": {"work_of_separation_J_per_m2": "The energy to part the interface into two relaxed slabs, with the film still strained.", "shortest_distance_across_A": "The shortest distance between an atom of the substrate and one of the film.", "contact_potential_eV": "The film's work function less the substrate's, on the bare faces that join."}, "search": ["the learned potential PET-MAD, with D3's dispersion, relaxed 32 placings of 4 pairs of endings, and has a work of separation of 3.69 J/m² for this one", "NiMnSb ends, before relaxing and in one cell of its face, in Ni, MnSb at 1.5 Å, Ni at 2.9 Å", "Hf₃Al₃C₅ ends, before relaxing and in one cell of its face, in Al, C at 0.7 Å, Hf at 2.2 Å", "the potential has no spin, and was given Ti in place of Mn", "in the search, magnetic NiMnSb kept its bulk's structure throughout"], "other_endings": ["in the same DFT with Hf₃Al₃C₅ ending in AlC, Al at 2.0 Å, C at 2.7 Å, which ranks 1.26 J/m² behind: contact potential +0.41 eV and work of separation 2.25 J/m², with a bare work function of 4.31 eV for Hf₃Al₃C₅ and C–Ni nearest across (its joined cell's furthest atom, of Al, moved 0.38 Å)", "in the same DFT with NiMnSb ending in MnSb, Ni at 1.5 Å, MnSb at 2.9 Å, which ranks 1.75 J/m² behind: contact potential −1.10 eV and work of separation 1.83 J/m², with a bare work function of 4.31 eV for NiMnSb and Al–Sb nearest across (its joined cell's furthest atom, of Mn, moved 0.20 Å)"], "bonding": "shortest distance across 2.10 Å (C–Ni, the film's atom first); contacts within 1.17 times their covalent radii and 0.7 Å of both atoms' shortest: C–Ni 3.5 per nm² at 2.10–2.12 Å, Al–Ni 16.3 per nm² at 2.23–2.78 Å, Al–Mn 4.6 per nm² at 2.81–3.01 Å, Al–Sb 3.5 per nm² at 2.88–3.04 Å", "magnetism": ["bulk NiMnSb is ferromagnetic, with 3.9 µB on Mn and 4.0 µB for each formula unit, which came lowest from 9 collinear starts in VASP's r²SCAN before it was relaxed, by 77 meV for each magnetic atom; longer and non-collinear orders weren't tried, and the real crystal's may differ", "in our DFT code's spheres, which differ from VASP's, its magnetic atoms nearest the interface have 3.8 to 4.0 µB on Mn, against 3.9 µB on Mn at the bare face; inside the slab they have 3.8 µB on Mn", "with spins started as in the bulk, the joined cell has 83.0 µB, and its parts 84.9"], "moments_of_the_structures_atoms_bohr_magnetons": [4.1, -0.09, 0.14, 3.85, -0.06, 0.2, 3.89, -0.05, 0.2, 3.83, -0.04, 0.22, 4.1, -0.09, 0.13, 3.85, -0.06, 0.21, 3.87, -0.06, 0.22, 3.9, -0.04, 0.19, 4.1, -0.09, 0.14, 3.85, -0.06, 0.21, 3.84, -0.06, 0.24, 3.91, -0.03, 0.22, 4.1, -0.09, 0.13, 3.85, -0.06, 0.22, 3.86, -0.06, 0.24, 4.0, -0.03, 0.18, 4.1, -0.09, 0.13, 3.85, -0.06, 0.2, 3.86, -0.05, 0.21, 3.75, -0.04, 0.2, 0.0, 0.0, 0.0, 0.0, 0.0, 0.0, 0.0, -0.0, -0.0, -0.01, -0.01, 0.0, 0.0, 0.0, 0.0, 0.0, -0.0, 0.0, 0.0, -0.0, 0.0, -0.01, 0.0, 0.0, 0.0, -0.0, 0.0, 0.0, 0.0, -0.0, -0.0, 0.0, -0.01, 0.0, 0.0, -0.0, 0.0, 0.0, -0.0, 0.0, 0.0, -0.0, -0.01, -0.0, 0.0, 0.0, -0.0, 0.0, 0.0, 0.0, 0.0, 0.0, 0.0, 0.01, 0.0, 0.0, 0.0, 0.0, 0.0, 0.0, -0.0, 0.0, 0.0, -0.0, 0.0, -0.01, 0.0, 0.0, 0.0, 0.0, 0.0, 0.0, 0.0, -0.0, -0.0, -0.0, -0.02, 0.0, 0.0, -0.0, 0.0, 0.0, -0.0, 0.0, 0.0, -0.0, -0.0, 0.0, 0.0, 0.0, 0.0, -0.0, 0.0, -0.0, 0.0, 0.0, -0.0, 0.0, -0.0], "structure": {"cell_A": [[4.148, 4.148, 0.0], [-12.445, 8.297, 0.0], [0.0, 0.0, 38.4]], "symbols": "Mn Sb Ni Mn Sb Ni Mn Sb Ni Mn Sb Ni Mn Sb Ni Mn Sb Ni Mn Sb Ni Mn Sb Ni Mn Sb Ni Mn Sb Ni Mn Sb Ni Mn Sb Ni Mn Sb Ni Mn Sb Ni Mn Sb Ni Mn Sb Ni Mn Sb Ni Mn Sb Ni Mn Sb Ni Mn Sb Ni Al C Al C Hf C Hf C Hf C Al Al C Al C Hf C Hf C Hf C Al Al C Al C Hf C Hf C Hf C Al Al C Al C Hf C Hf C Hf C Al Al C Al C Hf C Hf C Hf C Al Al C Al C Hf C Hf C Hf C Al Al C Al C Hf C Hf C Hf C Al Al C Al C Hf C Hf C Hf C Al Al C Al C Hf C Hf C Hf C Al", "substrate_atoms": 60, "positions_from_the_learned_potential_A": [[-8.3, 8.3, 7.36], [-6.22, 10.37, 7.36], [-8.3, 10.37, 8.82], [-6.22, 10.37, 10.29], [-8.3, 8.3, 10.29], [-6.22, 8.3, 11.76], [-8.3, 8.3, 13.22], [-6.22, 10.37, 13.22], [-8.3, 10.37, 14.69], [-6.22, 10.37, 16.16], [-8.3, 8.3, 16.16], [-6.22, 8.3, 17.62], [-4.15, 4.15, 7.36], [-2.07, 6.22, 7.36], [-4.15, 6.22, 8.82], [-2.07, 6.22, 10.29], [-4.15, 4.15, 10.29], [-2.07, 4.15, 11.76], [-4.15, 4.15, 13.22], [-2.07, 6.22, 13.22], [-4.15, 6.22, 14.69], [-2.07, 6.22, 16.16], [-4.15, 4.15, 16.16], [-2.07, 4.15, 17.62], [-4.15, 8.3, 7.36], [-6.22, 6.22, 7.36], [-8.3, 6.22, 8.82], [-6.22, 6.22, 10.29], [-4.15, 8.3, 10.29], [-6.22, 4.15, 11.76], [-4.15, 8.3, 13.22], [-6.22, 6.22, 13.22], [-8.3, 6.22, 14.69], [-6.22, 6.22, 16.16], [-4.15, 8.3, 16.16], [-6.22, 4.15, 17.62], [0.0, 0.0, 7.36], [-10.37, 10.37, 7.36], [-0.0, 2.07, 8.82], [2.07, 2.07, 10.29], [0.0, 0.0, 10.29], [-10.37, 8.3, 11.76], [0.0, 0.0, 13.22], [2.07, 2.07, 13.22], [-0.0, 2.07, 14.69], [2.07, 2.07, 16.16], [0.0, 0.0, 16.16], [-10.37, 8.3, 17.62], [-0.0, 4.15, 7.36], [-2.07, 2.07, 7.36], [-0.0, 6.22, 8.82], [-2.07, 2.07, 10.29], [-0.0, 4.15, 10.29], [2.07, 4.15, 11.76], [-0.0, 4.15, 13.22], [-2.07, 2.07, 13.22], [-0.0, 6.22, 14.69], [-2.07, 2.07, 16.16], [-0.0, 4.15, 16.16], [2.07, 4.15, 17.62], [0.01, 1.56, 31.04], [-0.43, 3.43, 30.83], [-0.43, 3.42, 28.87], [0.03, 1.58, 27.96], [1.43, 2.97, 26.58], [-0.42, 3.42, 25.29], [0.03, 1.58, 23.95], [1.41, 2.96, 22.59], [-0.41, 3.41, 21.28], [0.01, 1.55, 19.97], [1.49, 2.53, 19.03], [-2.29, 3.86, 31.04], [-2.73, 5.73, 30.83], [-2.73, 5.72, 28.87], [-2.27, 3.88, 27.96], [-0.88, 5.27, 26.58], [-2.73, 5.72, 25.29], [-2.26, 3.88, 23.94], [-0.86, 5.28, 22.55], [-2.74, 5.72, 21.36], [-2.24, 3.93, 19.77], [-0.81, 5.38, 19.05], [0.93, 4.79, 31.04], [-3.65, 2.5, 30.83], [-3.65, 2.5, 28.87], [0.95, 4.8, 27.96], [-1.8, 2.05, 26.58], [-3.65, 2.5, 25.29], [0.95, 4.81, 23.94], [-1.82, 2.05, 22.56], [-3.63, 2.51, 21.31], [1.03, 4.76, 19.74], [-1.74, 2.04, 18.99], [-4.6, 6.17, 31.04], [-5.04, 8.03, 30.83], [-5.04, 8.03, 28.87], [-4.58, 6.18, 27.96], [-3.18, 7.58, 26.58], [-5.03, 8.03, 25.29], [-4.57, 6.19, 23.96], [-3.2, 7.56, 22.6], [-5.08, 8.03, 21.36], [-4.57, 6.16, 19.99], [-3.43, 7.55, 19.18], [-1.37, 7.09, 31.04], [-5.96, 4.81, 30.83], [-5.96, 4.8, 28.87], [-1.35, 7.11, 27.96], [-4.1, 4.35, 26.58], [-5.96, 4.8, 25.29], [-1.34, 7.11, 23.95], [-4.1, 4.33, 22.58], [-5.98, 4.8, 21.36], [-1.38, 7.21, 19.76], [-4.12, 4.45, 19.07], [-6.9, 8.47, 31.04], [-7.34, 10.34, 30.83], [-7.34, 10.33, 28.87], [-6.88, 8.49, 27.96], [-5.49, 9.88, 26.58], [-7.34, 10.33, 25.29], [-6.88, 8.49, 23.96], [-5.5, 9.88, 22.6], [-7.36, 10.34, 21.36], [-6.82, 8.45, 19.75], [-5.46, 9.97, 19.05], [-7.82, 5.25, 31.04], [-8.26, 7.11, 30.83], [-8.26, 7.11, 28.87], [-7.8, 5.26, 27.96], [-6.41, 6.65, 26.58], [-8.26, 7.11, 25.29], [-7.8, 5.26, 23.96], [-6.43, 6.64, 22.6], [-8.26, 7.08, 21.33], [-7.86, 5.27, 19.98], [-6.38, 6.41, 19.03], [-9.21, 10.78, 31.04], [2.8, 4.35, 30.83], [2.8, 4.34, 28.87], [-9.19, 10.79, 27.96], [-11.94, 8.04, 26.58], [2.8, 4.34, 25.29], [-9.18, 10.8, 23.96], [-11.96, 8.02, 22.61], [2.76, 4.33, 21.33], [-9.14, 10.74, 20.0], [-8.0, 12.18, 19.12], [-10.13, 7.55, 31.04], [-10.57, 9.42, 30.83], [-10.57, 9.41, 28.87], [-10.11, 7.57, 27.96], [-8.71, 8.96, 26.58], [-10.56, 9.41, 25.29], [-10.1, 7.56, 23.96], [-8.71, 8.94, 22.6], [-10.57, 9.39, 21.39], [-10.14, 7.65, 19.77], [-8.65, 9.0, 19.1]], "relaxed_positions_A": [[-8.3, 8.3, 7.36], [-6.22, 10.37, 7.36], [-8.3, 10.37, 8.82], [-6.22, 10.37, 10.29], [-8.3, 8.3, 10.29], [-6.22, 8.3, 11.76], [-8.31, 8.28, 13.23], [-6.24, 10.36, 13.22], [-8.33, 10.38, 14.71], [-6.24, 10.29, 16.13], [-8.37, 8.28, 16.11], [-6.44, 8.36, 17.68], [-4.15, 4.15, 7.36], [-2.07, 6.22, 7.36], [-4.15, 6.22, 8.82], [-2.07, 6.22, 10.29], [-4.15, 4.15, 10.29], [-2.07, 4.15, 11.76], [-4.15, 4.16, 13.22], [-2.08, 6.22, 13.21], [-4.15, 6.25, 14.7], [-2.06, 6.18, 16.19], [-4.1, 4.16, 16.09], [-2.13, 4.04, 17.66], [-4.15, 8.3, 7.36], [-6.22, 6.22, 7.36], [-8.3, 6.22, 8.82], [-6.22, 6.22, 10.29], [-4.15, 8.3, 10.29], [-6.22, 4.15, 11.76], [-4.15, 8.29, 13.25], [-6.23, 6.22, 13.23], [-8.31, 6.17, 14.7], [-6.25, 6.23, 16.2], [-4.18, 8.26, 16.29], [-6.06, 4.09, 17.57], [0.0, 0.0, 7.36], [-10.37, 10.37, 7.36], [0.0, 2.07, 8.82], [2.07, 2.07, 10.29], [0.0, 0.0, 10.29], [-10.37, 8.3, 11.76], [-0.0, -0.01, 13.24], [2.07, 2.07, 13.23], [0.0, 2.04, 14.7], [2.04, 2.08, 16.29], [-0.02, -0.01, 16.24], [-10.3, 8.03, 17.7], [0.0, 4.15, 7.36], [-2.07, 2.07, 7.36], [0.0, 6.22, 8.82], [-2.07, 2.07, 10.29], [0.0, 4.15, 10.29], [2.07, 4.15, 11.76], [-0.01, 4.13, 13.24], [-2.08, 2.07, 13.2], [-0.02, 6.21, 14.67], [-2.09, 2.1, 16.09], [-0.06, 4.13, 16.16], [1.95, 4.37, 17.6], [0.02, 1.56, 31.03], [-0.42, 3.43, 30.82], [-0.42, 3.42, 28.86], [0.04, 1.58, 27.95], [1.44, 2.97, 26.57], [-0.42, 3.42, 25.28], [0.04, 1.58, 23.95], [1.43, 2.96, 22.58], [-0.41, 3.41, 21.3], [0.04, 1.59, 19.94], [1.47, 2.72, 19.06], [-2.28, 3.87, 31.03], [-2.72, 5.73, 30.82], [-2.72, 5.73, 28.86], [-2.26, 3.88, 27.95], [-0.87, 5.28, 26.57], [-2.72, 5.73, 25.28], [-2.26, 3.88, 23.94], [-0.86, 5.28, 22.54], [-2.73, 5.73, 21.34], [-2.23, 3.92, 19.76], [-0.8, 5.36, 19.01], [0.94, 4.79, 31.03], [-3.64, 2.51, 30.82], [-3.64, 2.5, 28.86], [0.96, 4.8, 27.95], [-1.79, 2.05, 26.57], [-3.64, 2.5, 25.28], [0.97, 4.81, 23.94], [-1.8, 2.06, 22.56], [-3.63, 2.51, 21.3], [1.04, 4.78, 19.72], [-1.71, 2.06, 19.0], [-4.59, 6.17, 31.03], [-5.03, 8.04, 30.82], [-5.03, 8.03, 28.86], [-4.57, 6.19, 27.95], [-3.17, 7.58, 26.57], [-5.02, 8.03, 25.28], [-4.56, 6.19, 23.95], [-3.18, 7.57, 22.59], [-5.05, 8.04, 21.33], [-4.55, 6.18, 19.93], [-3.35, 7.56, 19.14], [-1.36, 7.09, 31.03], [-5.95, 4.81, 30.82], [-5.95, 4.81, 28.86], [-1.34, 7.11, 27.95], [-4.09, 4.35, 26.57], [-5.95, 4.81, 25.28], [-1.33, 7.11, 23.94], [-4.08, 4.34, 22.56], [-5.95, 4.81, 21.34], [-1.35, 7.18, 19.75], [-4.1, 4.43, 19.03], [-6.89, 8.48, 31.03], [-7.33, 10.34, 30.82], [-7.33, 10.34, 28.86], [-6.87, 8.49, 27.95], [-5.48, 9.88, 26.57], [-7.33, 10.34, 25.28], [-6.87, 8.5, 23.95], [-5.49, 9.89, 22.58], [-7.34, 10.34, 21.34], [-6.81, 8.47, 19.76], [-5.44, 9.97, 19.02], [-7.81, 5.25, 31.03], [-8.25, 7.12, 30.82], [-8.25, 7.11, 28.86], [-7.79, 5.27, 27.95], [-6.4, 6.66, 26.57], [-8.25, 7.11, 25.28], [-7.79, 5.27, 23.95], [-6.41, 6.65, 22.58], [-8.24, 7.09, 21.32], [-7.82, 5.28, 19.92], [-6.36, 6.45, 19.0], [-9.2, 10.78, 31.03], [2.81, 4.35, 30.82], [2.81, 4.34, 28.86], [-9.18, 10.8, 27.95], [-11.93, 8.04, 26.57], [2.81, 4.34, 25.28], [-9.17, 10.8, 23.95], [-11.94, 8.03, 22.59], [2.8, 4.34, 21.34], [-9.14, 10.77, 19.94], [-7.98, 12.22, 19.09], [-10.12, 7.55, 31.03], [-10.56, 9.42, 30.82], [-10.56, 9.41, 28.86], [-10.1, 7.57, 27.95], [-8.7, 8.96, 26.57], [-10.56, 9.41, 25.28], [-10.09, 7.57, 23.94], [-8.7, 8.95, 22.58], [-10.55, 9.41, 21.36], [-10.12, 7.64, 19.76], [-8.63, 9.01, 19.04]], "largest_force_eV_per_A": 0.066}, "notes_on_the_results": {"warnings": ["Hf₃Al₃C₅ has few states at its Fermi level, which its faces, strain or doping can therefore move, and it's calculated without spin–orbit coupling."]}, "run_times": ["structure search with the learned potential PET-MAD and D3 (159 atoms): 189 s on 16 vCPUs (Intel Xeon).", "r²SCAN+rVV10 relaxation of a slab in our DFT code, 6 runs (60 to 159 atoms): 103 to 3,167 s each on 16 vCPUs (AMD EPYC, Intel Xeon).", "r²SCAN+rVV10 single point of a slab in our DFT code, 3 runs (159 atoms): 751 to 1,176 s each on 60 vCPUs (AMD EPYC, Intel Xeon).", "r²SCAN+rVV10 single point of a slab in our DFT code, 4 runs (60 to 99 atoms): 131 to 246 s each on 16 vCPUs (AMD EPYC, Intel Xeon).", "r²SCAN+rVV10 relaxation of a slab in our DFT code, 2 runs (159 atoms): 2,670 to 4,173 s each on 60 vCPUs (Intel Xeon).", "r²SCAN+rVV10 relaxation of a slab in our DFT code, with no result as it stopped with an error, 4 runs: 2,447 to 4,129 s each on 16 vCPUs (Intel Xeon)."]}